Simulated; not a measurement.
{"formula": "C19H13BrO3S", "space_group": "P-1", "property": "point defect", "of": {"defect": "O vacancy", "site": ["O", "2i", 0.228, 0.602, 0.3802]}, "method": {"name": "DD-RSH-CAM supercell at one k-point, with the atoms held where r²SCAN+rVV10 left them after a search in PBEsol, and corrected for its size", "program": "VASP 6.6.1, with our DFT code for the band gap and the permittivities, and pydefect 0.10.1 for the correction", "known_error": "Seven anion vacancies' levels were 0.2 eV from measured ones on average."}, "notes": ["Charges from +2 to −2 were calculated, in a supercell of 148 atoms whose images lie 11.6 Å apart. There, at one mean-value k-point, away from Γ, VASP relaxed nine defect structures with PBEsol, and then, with r²SCAN+rVV10, the best at each charge that the defect held. A relaxation stops, often at its first step in the second functional, once it is predicted to gain under 4 meV more in the first or 8 meV in the second, and that gain is counted. One that runs out of steps may have up to 50 meV left. The size correction (after Kumagai and Oba) uses a static permittivity of 2.8 to 3.9 by axis. Of three sites it is on the one that is lowest at a charge of 0, by 0.10 and 1.99 eV in PBEsol. Its other charges were started only there, and on another site its levels may differ.", "In our tests on nine oxides of Zn, Cd or main-group metals, DD-RSH-CAM's gap was always wider than the measured one, by 0.7 eV on average. So this gap may be too wide, and levels may lie nearer one edge or both than is given.", "The remaining notes are on the crystal's structure and ground state.", "In a crystal of molecules, the gap in r²SCAN+rVV10 was typically 35 to 45% narrower than by G₀W₀ in our tests."], "caution": "Some of these results are doubtful; see the notes after them.", "structure": {"cell": {"a": 6.767, "b": 10.85, "c": 11.089, "alpha": 109.08, "beta": 103.18, "gamma": 91.89}, "sites": [["C", "2i", 0.0184, 0.2287, 0.4026], ["C", "2i", 0.1022, 0.1244, 0.4335], ["C", "2i", 0.1275, 0.3526, 0.4481], ["C", "2i", 0.1948, 0.1844, 0.9051], ["C", "2i", 0.1905, 0.3677, 0.8227], ["C", "2i", 0.2157, 0.1342, 0.0056], ["C", "2i", 0.2141, 0.321, 0.9301], ["C", "2i", 0.2123, 0.4989, 0.8425], ["C", "2i", 0.2583, 0.221, 0.1365], ["C", "2i", 0.2572, 0.4096, 0.064], ["C", "2i", 0.2566, 0.5835, 0.973], ["C", "2i", 0.2795, 0.355, 0.1649], ["C", "2i", 0.2762, 0.5469, 0.0838], ["C", "2i", 0.3023, 0.1442, 0.5092], ["C", "2i", 0.3134, 0.6715, 0.1922], ["C", "2i", 0.3176, 0.7694, 0.1388], ["C", "2i", 0.3264, 0.3724, 0.5253], ["C", "2i", 0.3493, 0.9142, 0.1909], ["C", "2i", 0.4138, 0.2677, 0.554], ["H", "2i", 0.0165, 0.0281, 0.398], ["H", "2i", 0.062, 0.4322, 0.4211], ["H", "2i", 0.1632, 0.119, 0.8033], ["H", "2i", 0.1528, 0.2964, 0.7235], ["H", "2i", 0.1988, 0.0288, 0.9835], ["H", "2i", 0.1953, 0.5376, 0.7628], ["H", "2i", 0.2023, 0.9538, 0.1872], ["H", "2i", 0.2741, 0.1829, 0.2169], ["H", "2i", 0.3099, 0.4197, 0.2661], ["H", "2i", 0.37, 0.0618, 0.5292], ["H", "2i", 0.4128, 0.4686, 0.5603], ["H", "2i", 0.4265, 0.9481, 0.1293], ["H", "2i", 0.4397, 0.9528, 0.2924], ["O", "2i", 0.228, 0.602, 0.3802], ["O", "2i", 0.2526, 0.8382, 0.402], ["O", "2i", 0.2828, 0.7166, 0.0065], ["S", "2i", 0.3256, 0.7112, 0.3598], ["Br", "2i", 0.2482, 0.7976, 0.7089]], "relaxed_in": "r²SCAN+rVV10", "starting_structure": "a measured one from the Crystallography Open Database"}, "values": {"host_band_gap_eV": 4.79, "stable_charges": [0], "transition_levels": []}, "ground_state": {"method": "r²SCAN+rVV10", "program": "our DFT code", "energy_above_hull_meV_per_atom": 237, "magnetic_order": "none"}, "notes_on_the_results": {"notes": ["VASP then ran DD-RSH-CAM on one of the defect's structures and on the perfect cell, with the atoms held. Those are the states that were stable in r²SCAN or might become so, and the hybrid hasn't tested any other charge. The valence-band top is the perfect cell's highest level, moved by r²SCAN's step from its k-point to the true top, and the gap of 4.8 eV is DD-RSH-CAM's by our DFT code. DD-RSH-CAM's share of exact exchange falls from 100% at short range to 32% at long range, which is the inverse of the crystal's electronic permittivity, and is half way between at 0.4 Å.", "The defect is neutral at every Fermi level, with no level found in the gap. No positive state was found to be stable in the gap. No negative state was found to be stable in the gap.", "Counting from the valence-band top, the study from r²SCAN+rVV10's energies, in HSE06's gap of 3.5 eV, has no level in the gap.", "At a charge of 0, its nearest S (at first 1.44 Å away) moves about 0.1 Å inwards.", "At a charge of 0, DD-RSH-CAM leaves a force of 2.3 eV/Å, net of any in the perfect cell, on an atom, so that state might gain up to some tenths of an eV by relaxing."]}, "run_times": {"this_property": ["Our DFT code, r²SCAN DFPT permittivity and Born charges with their ground state (74 atoms, 36 k-points, further k-points of its own for the field's response): 99 s on 16 vCPUs (Intel Xeon).", "Our DFT code, RPA@r²SCAN dielectric matrix at one q-point with its ground state (74 atoms, 2 k-points, 3,104 empty bands, 100 eV screening cutoff): 10 min on 16 vCPUs (Intel Xeon).", "Our DFT code, DD-RSH-CAM single point (74 atoms, 12 k-points): 6.4 min on 32 vCPUs (Intel Xeon).", "Our DFT code, DD-RSH-CAM's screened stand-in single point with band energies (74 atoms, 12 k-points, bands at 1 k-point): 6.7 min on 32 vCPUs (Intel Xeon).", "Our DFT code, r²SCAN single point, 2 runs (74 atoms): 19 s (16 k-points) and 40 s (60 k-points) on 16 vCPUs (Intel Xeon).", "Our DFT code, r²SCAN single point with band energies, 3 runs (74 atoms): from 35 s (16 k-points, bands at 15 k-points) to 62 s (16 k-points, bands at 77 k-points) on 16 vCPUs (Intel Xeon), summing to 2.3 min.", "Our DFT code, HSE06 single point with band energies (74 atoms, 12 k-points, bands at 1 k-point): 4.8 min on 32 vCPUs (Intel Xeon).", "Our DFT code, r²SCAN DFPT Γ-point phonons, permittivity and Born charges with their ground state (74 atoms, 36 k-points, further k-points of its own for the field's response): 12 min on 16 vCPUs (Intel Xeon).", "pydefect, finite-size charge corrections, 6 runs: 2 to 3 s each on 4 vCPUs, summing to 17 s.", "Its runs, timed or not, include those on the perfect crystal, and the semilocal search for the defect's structures."]}}